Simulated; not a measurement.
{"formula": "LiPb", "space_group": "Pm-3m", "property": "relaxed structure and formation energy", "method": {"name": "r²SCAN", "program": "our DFT code", "known_error": "On alloys and other crystals with few anions or none in our tests, it missed measured formation enthalpies by 0.05 eV per atom and volumes by 1.5% on average. Its competing phases and elements may have used one too. Put on one zero, their energies agreed within 0.13 meV per atom in nine of ten, but about one magnetic run in fifty ended in another state."}, "notes": ["A learned potential took the relaxation's first steps, and DFT finished it. No distortion of lower symmetry was looked for, except any that an order of spins or orbitals brings, so the crystal may be unstable against one.", "The values with spin–orbit coupling rest on a further run, with no atom moved. All the others leave it out. In our tests on six compounds, our DFT code and VASP differed by 0.01 eV per atom on average in the coupling's effect on the formation energy.", "The hull is built from a list of measured and predicted phases of these elements, in the same method. Most of those were relaxed by a learned potential and then loosely by DFT, which in a few left the potential's cell as it was.", "Without spin–orbit coupling, which lowers free atoms of Tl, Pb, Bi and Po, the cohesive energy is too high.", "The states at the Fermi level are averaged over about 0.1 eV.", "The formation energy is relative to bcc Li and fcc Pb."], "values": {"formation_energy_eV_per_atom": -0.319, "energy_above_hull_meV_per_atom": 0, "cohesive_energy_eV_per_atom": 2.52, "band_gap_eV": 0.0, "states_at_fermi_level_per_eV_per_atom": 0.32, "unenhanced_sommerfeld_coefficient_mJ_per_K2_per_mol_of_atoms": 0.76, "density_g_per_cm3": 8.01, "volume_Å3_per_atom": 22.19, "magnetic_order": "none", "formation_energy_with_spin_orbit_eV_per_atom": -0.337, "band_gap_with_spin_orbit_eV": 0.0, "states_at_fermi_level_with_spin_orbit_per_eV_per_atom": 0.34, "dimensions_of_bonding": 3, "is_polar": false, "nearest_neighbours_Å": {"Li–Pb": 3.07}, "neighbours": {"Li": "8 Pb at 3.07 Å [cube]", "Pb": "8 Li at 3.07 Å and 6 Pb at 3.54 Å"}, "shortest_distances_of_other_pairs_Å": {"Li–Li": 3.54}, "lowest_mixture_of_other_formulas": [{"formula": "Li5Pb6", "space_group": "Immm", "share_of_atoms": 0.611, "formation_energy_eV_per_atom": -0.269, "structure_is_from": "Alexandria"}, {"formula": "Li4Pb3", "space_group": "I4/mmm", "share_of_atoms": 0.389, "formation_energy_eV_per_atom": -0.328, "structure_is_from": "Alexandria"}], "energy_above_that_mixture_meV_per_atom": -27}, "measured": ["Measured at an unlisted temperature, in space group R-3m: a = 4.987 Å and c = 6.188 Å (Zalkin and Ramsey, Journal of Physical Chemistry 61, 1413, 1957; COD 1523130). The relaxed volume is 0.1% smaller. The relaxed crystal is more symmetric than the measured one: its cell's shape differs by strains of up to 0.9%.", "The measured voltage against the metal of its Li atoms is 0.6 V, from LiPb to Pb, at room temperature, by galvanostatic intermittent titration, on a film (Geng et al., Journal of The Electrochemical Society, 2019).", "Measured: formation enthalpy -61.2 kJ/mol (β-brass type, 298 K).", "Measured: volume 21.84 Å³/atom (diffraction)."], "structure": {"cell": {"a": 3.54}, "sites": [["Li", "1a", 0, 0, 0], ["Pb", "1b", 0.5, 0.5, 0.5]], "relaxed_in": "r²SCAN", "before_relaxation": {"source": "a measured one from the Crystallography Open Database", "space_group": "R-3m", "cell": {"a": 4.987, "c": 6.188}, "sites": [["Li", "3a", 0, 0, 0], ["Pb", "3b", 0, 0, 0.5]]}}, "notes_on_the_results": {"notes": ["The crystal's relaxation began in space group R-3m with 2 atoms in the primitive cell, and ended within 0.03 Å of the higher symmetry of space group Pm-3m.", "Another structure of this formula, one built by analogy with a form of LiSn, in space group P2/m, lies 6 meV per atom above the crystal.", "The relaxed crystal is itself among the listed phases, one from the Materials Project, and the Materials Project or the COD lists a sample in its space group.", "No moments survive from a start with parallel spins."]}, "run_times": {"relaxation_and_ground_state": ["Our DFT code, r²SCAN single point, 3 runs (2 atoms): from 3 s (1,372 k-points, light settings) to 7 s (1,372 k-points, spin-polarised, light settings) on 4 vCPUs (AMD EPYC), summing to 14 s.", "Our DFT code, r²SCAN relaxation, 2 runs (2 atoms): 7 s (2,048 k-points, 6 steps) and 16 s (4,394 k-points, 4 steps) on 4 vCPUs (AMD EPYC).", "Our DFT code, r²SCAN single point with band energies (2 atoms, 11×11×11 k-mesh, bands at 176 k-points): 3 s on 4 vCPUs (AMD EPYC).", "Our DFT code, r²SCAN single point with density of states (2 atoms, 3,456 k-points): 5 s on 4 vCPUs (AMD EPYC).", "Our DFT code, r²SCAN+SOC single point with density of states (2 atoms, 3,456 k-points): 7 s on 4 vCPUs (AMD EPYC).", "Together these used 3.5 vCPU-minutes."]}}